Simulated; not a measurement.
{"formula": "ZrTaCo2", "space_group": "P2_1/m", "property": "magnetic ground state among collinear orders", "method": {"name": "r²SCAN", "program": "dft", "known_error": "On metals of V to Ni other than oxides and halides in our tests, it told rightly whether a magnet has a net moment or is an antiferromagnet in 82 of 96, made strong magnets' net moments 14% too large on average, and gave moments to 13 of 22 that have no magnetic order. Its competing phases and elements may have used any of our builds. Put on one zero, their energies agreed within 0.13 meV per atom in nine of ten, but about one magnetic run in fifty ended in another state."}, "notes": ["The moments are spins alone, and a site's is that within a sphere whose radius is about 0.4 of its atom's shortest bond.", "A label such as Co1 counts that element's sites, in the structure's order.", "The values with spin–orbit coupling rest on a further run, with no atom moved and the spins started along c. All the others leave it out.", "r²SCAN puts the magnetic metals Cr, Fe and Co too low in energy beside many of their compounds, so one that has been made can seem unstable, most of all where that element is among its competing phases.", "Plain r²SCAN's moments in the antiferromagnetic metals that we tested were about right where the measured ones are large, but 1 to 2 μB too high where those are about 2 μB or less. Plain r²SCAN also gives moments, small or large, to many metals that have no magnetic order."], "caution": "Some of these results are doubtful; see the notes after them.", "values": {"magnetic_order": "antiferromagnetic", "kind_of_order_is_decided_in_this_method": true, "net_moment_μB_per_formula_unit": 0.0, "site_moments_μB": {"Zr": [0.06, -0.06], "Ta": [0.1, -0.1], "Co1": [0.86, -0.86], "Co2": [0.85, -0.85]}, "with_spin_orbit": {"sizes_of_spin_moments_μB": {"Co": 0.85}}, "without_it_on_the_same_k_points": {"sizes_of_spin_moments_μB": {"Co": 0.86}}, "list_of_orders": [{"order": "the ground state's order (spins opposed in all of the Co1–Co2 pairs at 2.65 Å, all at 3.95 Å and all of the Co2–Co2 pairs at 3.97 Å)", "energy_meV_per_magnetic_atom": -32}, {"order": "spins opposed in none of the Co1–Co2 pairs at 2.65 Å, all at 3.95 Å and all of the Co2–Co2 pairs at 3.97 Å (0.7 μB on Co)", "energy_meV_per_magnetic_atom": -17.6}, {"order": "parallel spins (0.4 μB on Co)", "energy_meV_per_magnetic_atom": 0}]}, "structure": {"cell": {"a": 4.988, "b": 4.065, "c": 6.218, "beta": 105.11}, "sites": [["Zr", "2e", 0.2188, 0.25, 0.4347], ["Ta", "2e", 0.2203, 0.25, 0.9392], ["Co", "2e", 0.6696, 0.25, 0.2677], ["Co", "2e", 0.6832, 0.25, 0.8104]], "relaxed_in": "r²SCAN", "starting_structure": "a calculated one from the Alexandria database"}, "ground_state": {"method": "r²SCAN", "program": "dft", "energy_above_hull_meV_per_atom": 85}, "notes_on_the_results": {"notes": ["By their coarse meshes of k-points, the list's energies can be several meV off.", "Spins are opposed in all of the Co1–Co2 pairs at 2.65 Å and in none at 2.86 Å. The spins form alternating (010) layers, 2.0 Å apart.", "This is the lowest state found from 34 collinear starts. The list's distances and energies, per Co, are from rougher runs with fewer k-points, on one structure close to the final one. With the two compared states relaxed and with the full k-points, this state lies 28 meV per Co below parallel spins. The list leaves out further states, from +11.6 up."]}}